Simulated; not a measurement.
{"formula": "Au2Sb3", "space_group": "R-3m", "property": "relaxed structure and formation energy", "method": {"name": "r²SCAN+rVV10", "program": "our DFT code"}, "notes": ["A learned potential took the relaxation's first steps, and DFT finished it. No distortion of lower symmetry was looked for, except any that an order of spins or orbitals brings, so the crystal may be unstable against one.", "The values with spin–orbit coupling rest on a further run, with no atom moved. All the others leave it out. In our tests on six compounds, our DFT code and VASP differed by 0.01 eV per atom on average in the coupling's effect on the formation energy.", "The hull is built from a list of measured and predicted phases of these elements, in the same method. Most of those were relaxed by a learned potential and then loosely by DFT, which in a few left the potential's cell as it was.", "In our tests the cohesive energies of 22 transition metals missed by 0.4 eV per atom on average, and a compound carries its elements' errors in proportion.", "The states at the Fermi level are averaged over about 0.1 eV.", "A label such as Au1 counts that element's sites, in the structure's order.", "The formation energy is relative to fcc Au and rhombohedral Sb."], "values": {"formation_energy_eV_per_atom": -0.014, "energy_above_hull_meV_per_atom": 35, "cohesive_energy_eV_per_atom": 3.22, "band_gap_eV": 0.0, "states_at_fermi_level_per_eV_per_atom": 0.5, "unenhanced_sommerfeld_coefficient_mJ_per_K2_per_mol_of_atoms": 1.17, "density_g_per_cm3": 10.54, "volume_Å3_per_atom": 23.93, "magnetic_order": "none", "formation_energy_with_spin_orbit_eV_per_atom": -0.028, "band_gap_with_spin_orbit_eV": 0.0, "states_at_fermi_level_with_spin_orbit_per_eV_per_atom": 0.49, "dimensions_of_bonding": 3, "is_polar": false, "nearest_neighbours_Å": {"Au–Sb": 2.74}, "neighbours": {"Au1": "6 Sb at 2.79 Å [octahedron, angles 85 to 95°]", "Au2": "3 Sb at 2.74 Å and 3 Au at 2.78 Å", "Sb1": "3 Au at 2.79 Å and 3 Sb at 3.18 Å", "Sb2": "3 Au at 2.79 Å and 3 Sb at 3.16 Å", "Sb3": "3 Au at 2.74 Å and 3 Sb at 3.18 Å"}, "lowest_mixture_of_other_formulas": [{"formula": "AuSb2", "space_group": "Pa-3", "share_of_atoms": 0.9, "formation_energy_eV_per_atom": -0.055, "structure_is_from": "the Materials Project"}, {"formula": "Au", "share_of_atoms": 0.1}], "energy_above_that_mixture_meV_per_atom": 35}, "structure": {"cell": {"a": 4.105, "c": 49.197}, "sites": [["Au", "6c", 0, 0, 0.0512], ["Au", "6c", 0, 0, 0.1519], ["Sb", "6c", 0, 0, 0.2524], ["Sb", "6c", 0, 0, 0.3546], ["Sb", "6c", 0, 0, 0.4572]], "relaxed_in": "r²SCAN+rVV10", "before_relaxation": {"source": "a calculated one, made by putting other elements into a structure from the Materials Project or the Crystallography Open Database and relaxing it with the learned potential PET-OMat", "space_group": "R-3m", "cell": {"a": 4.188, "c": 49.317}, "sites": [["Au", "6c", 0, 0, 0.0506], ["Au", "6c", 0, 0, 0.1518], ["Sb", "6c", 0, 0, 0.2543], ["Sb", "6c", 0, 0, 0.3548], ["Sb", "6c", 0, 0, 0.4578]]}}, "notes_on_the_results": {"notes": ["Another structure of this formula, one from Alexandria in space group R-3m too but with its atoms arranged differently, lies 6 meV per atom above the crystal.", "No lower state came from starting with parallel spins."], "on_the_method": {"known_error": "On compounds with a large volume per atom in our tests, it missed measured formation enthalpies by 0.06 eV per atom and volumes by 1.7% on average. Its competing phases and elements may have used any of our builds. Put on one zero, their energies agreed within 0.13 meV per atom in nine of ten, but about one magnetic run in fifty ended in another state."}}, "run_times": {"relaxation_and_ground_state": ["Our DFT code, r²SCAN+rVV10 single point, 5 runs (10 atoms): from 9 s (49 k-points, spin-polarised) to 21 s (361 k-points) on 4 vCPUs, summing to 72 s.", "Our DFT code, r²SCAN+rVV10 relaxation, 2 runs (10 atoms): 17 s (196 k-points, 6 steps) and 38 s (361 k-points, 5 steps) on 4 vCPUs (Intel Xeon 6975P-C).", "Our DFT code, r²SCAN+rVV10 single point with band energies (10 atoms, 200 k-points, bands at 111 k-points): 51 s on 4 vCPUs (Intel Xeon Platinum 8488C).", "Our DFT code, r²SCAN+rVV10 single point with density of states (10 atoms, 100 k-points, 800-point k-mesh for the density of states): 27 s on 4 vCPUs (Intel Xeon Platinum 8259CL).", "Our DFT code, r²SCAN+rVV10+SOC single point with density of states (10 atoms, 100 k-points, 800-point k-mesh for the density of states): 4 s on one H100 GPU.", "Together these used 14 vCPU-minutes and 4 s of an H100."]}}